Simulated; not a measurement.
{"formula": "Mn3FeP4", "space_group": "Pm", "property": "relaxed structure and formation energy", "method": {"name": "r²SCAN", "program": "dft", "known_error": "On magnetic metals in our tests, it missed measured formation enthalpies by 0.08 eV per atom and volumes by 2% on average. Its competing phases and elements may have used one too. Put on one zero, their energies agreed within 0.13 meV per atom in nine of ten, but about one magnetic run in fifty ended in another state."}, "notes": ["A learned potential took the relaxation's first steps, and DFT finished it. No distortion of lower symmetry was looked for, except any that an order of spins or orbitals brings, so the crystal may be unstable against one.", "The hull is built from a list of measured and predicted phases of these elements, in the same method. Most of those were relaxed by a learned potential and then loosely by DFT, which in a few left the potential's cell as it was.", "In our tests the cohesive energies of 22 transition metals missed by 0.4 eV per atom on average, and a compound carries its elements' errors in proportion.", "The states at the Fermi level are averaged over about 0.1 eV.", "A label such as Mn1 counts that element's sites, in the structure's order.", "Our list of phases has no other structure of this formula, so none was compared.", "The relaxed crystal is itself among the listed phases, one from the Materials Project.", "r²SCAN puts the magnetic metals Cr, Fe and Co too low in energy beside many of their compounds, so one that has been made can seem unstable, most of all where that element is among its competing phases. In our tests, the formation energies of CoSb, Co₂P, Zr₂Co, HfCo₂, FeGe, FeSi and Cr₃Si lay about 0.1 to 0.2 eV per atom above measured ones, but those of Pt's alloys with Cr or Fe (CrPt₃, FePt, FePt₃ and Fe₃Pt) lay about as far below.", "r²SCAN can give a metal moments that are too large, or that the real one lacks, and can choose the wrong order."], "structure": {"cell": {"a": 5.198, "b": 3.183, "c": 5.83, "beta": 90.17}, "sites": [["Mn", "1a", 0, 0, 0], ["Mn", "1a", 0.4984, 0, 0.0947], ["Mn", "1b", 0.0085, 0.5, 0.6057], ["Fe", "1b", 0.5082, 0.5, 0.4905], ["P", "1a", 0.3099, 0, 0.7199], ["P", "1a", 0.8126, 0, 0.3755], ["P", "1b", 0.1856, 0.5, 0.2356], ["P", "1b", 0.6943, 0.5, 0.8642]], "relaxed_in": "r²SCAN", "before_relaxation": {"source": "a calculated one from the Materials Project", "space_group": "Pm", "cell": {"a": 5.198, "b": 3.197, "c": 5.851, "beta": 90.13}, "sites": [["Mn", "1a", 0, 0, 0], ["Mn", "1a", 0.4989, 0, 0.0901], ["Mn", "1b", 0.0082, 0.5, 0.5994], ["Fe", "1b", 0.5071, 0.5, 0.4866], ["P", "1a", 0.3063, 0, 0.7127], ["P", "1a", 0.8094, 0, 0.3728], ["P", "1b", 0.1911, 0.5, 0.2306], ["P", "1b", 0.6918, 0.5, 0.8582]]}}, "values": {"formation_energy_eV_per_atom": -0.527, "energy_above_hull_meV_per_atom": 4, "cohesive_energy_eV_per_atom": 4.01, "band_gap_eV": 0.0, "states_at_fermi_level_per_eV_per_atom": 0.36, "unenhanced_sommerfeld_coefficient_mJ_per_K2_per_mol_of_atoms": 0.85, "density_g_per_cm3": 5.93, "volume_Å3_per_atom": 12.06, "magnetic_order": "antiferromagnetic", "kind_of_order_is_decided_in_this_method": true, "net_moment_μB_per_formula_unit": 0.0, "dimensions_of_bonding": 3, "is_polar": true, "nearest_neighbours_Å": {"Mn–P": 2.23, "Fe–P": 2.24}, "neighbours": {"Mn1": "6 P at 2.30 to 2.40 Å and 4 Mn (1 at 2.65, 1 at 2.67 and 2 at 2.80 Å) [MnP₆ octahedron, angles 68 to 103°]", "Mn2": "6 P at 2.31 to 2.42 Å, 2 Mn at 2.65 and 2.67 Å and 2 Fe at 2.80 Å [MnP₆ octahedron, angles 70 to 104°]", "Mn3": "6 P at 2.23 to 2.35 Å, 2 Fe at 2.68 and 2.69 Å and 2 Mn at 2.80 Å [MnP₆ octahedron, angles 69 to 107°]", "Fe": "6 P at 2.24 to 2.38 Å and 4 Mn (1 at 2.68, 1 at 2.69 and 2 at 2.80 Å) [FeP₆ octahedron, angles 70 to 108°]", "P1 and P2": "4 Mn at 2.30 to 2.40 Å, 2 Fe at 2.32 to 2.34 Å and 2 P at 2.64 to 2.69 Å", "P3": "1 Fe at 2.24 Å, 5 Mn (2 at 2.31, 1 at 2.35 and 2 at 2.42 Å) and 2 P at 2.64 Å", "P4": "5 Mn (1 at 2.23, 2 at 2.32 and 2 at 2.38 Å), 1 Fe at 2.38 Å and 2 P at 2.69 Å"}, "shortest_distances_of_other_pairs_Å": {"Fe–Fe": 3.18}, "lowest_mixture_of_other_formulas": [{"formula": "MnP", "space_group": "Pnma", "share_of_atoms": 0.75, "formation_energy_eV_per_atom": -0.558, "structure_is_from": "the Materials Project"}, {"formula": "FeP", "space_group": "Pnma", "share_of_atoms": 0.25, "formation_energy_eV_per_atom": -0.45, "structure_is_from": "the Materials Project"}], "energy_above_that_mixture_meV_per_atom": 4}, "notes_on_the_results": {"notes": ["Through its 6 P, Mn1 shares faces with 2 Mn, edges with 6 Mn, and corners with 4 Mn (Mn–P–Mn 122 to 124°) and 8 Fe. Through its 6 P, Mn2 shares faces with 2 Mn, edges with 2 Mn and 4 Fe, and corners with 12 Mn (Mn–P–Mn 122 to 136°). Through its 6 P, Mn3 shares faces with 2 Fe, edges with 6 Mn, and corners with 8 Mn (Mn–P–Mn 122 to 136°) and 4 Fe. Through its 6 P, Fe shares faces with 2 Mn, edges with 4 Mn and 2 Fe, and corners with 12 Mn.", "The formation energy is relative to antiferromagnetic δ-Mn (lower in r²SCAN than its usual form), ferromagnetic bcc Fe and black P (measured enthalpies usually start from red P or else from white P, which lies higher)."]}, "run_times": {"relaxation_and_ground_state": ["r²SCAN single point, 3 runs (8 atoms): from 13 s to 15 s (both of those: 90 k-points, spin-polarised) on 4 vCPUs (AMD EPYC), summing to 42 s.", "r²SCAN single point, 48 runs (spin-polarised): from 10 s to 51 s (both of those: 8 atoms, 450 k-points, light settings) on 16 vCPUs, summing to 14 min.", "r²SCAN relaxation, 11 runs (spin-polarised): from 22 s (8 atoms, 384 k-points, 7 steps) to 1.8 min (16 atoms, 192 k-points, 7 steps) on 16 vCPUs (AMD EPYC), summing to 7.6 min.", "r²SCAN single point, 5 runs (spin-polarised, light settings): from 47 s (8 atoms, 450 k-points) to 13 min (16 atoms, 240 k-points) on 16 vCPUs (AMD EPYC), summing to 38 min.", "r²SCAN single point with band energies (16 atoms, 512 k-points, bands at 300 k-points, spin-polarised): 89 s on 16 vCPUs (AMD EPYC).", "Together these used 16 vCPU-hours."]}}